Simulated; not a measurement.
{"formula": "Y2Sc4C3Bi3", "space_group": "C2/c", "property": "orbital make-up of the electronic states", "method": {"name": "r²SCAN, with Löwdin's projections of the states", "program": "our DFT code", "known_error": "In our tests on 61 crystals, our DFT code and VASP agreed within 0.05 eV on a centre and 1 point on a share nine times in ten, but another choice of orbitals often changes a share by 10 to 60% of itself, and typically moves a centre by 0.1 eV, or by 0.3 for an early metal's d and 0.7 for a metal's p."}, "notes": ["Our DFT code projects the states on free atoms' orbitals, made orthogonal by Löwdin's method, and our own script averages over energy, so counts and shares are approximate.", "A shell's centre is the mean energy of the middle 80% of its filled states, over all its element's atoms, and its marks are the means around their 10% and 90% points. Its count includes its share of the bonds, so a formally empty shell has one too.", "Energies are from the Fermi level, and states are counted down to −17 eV. A shell may have gaps between its marks, so its centre is a mean and needn't be a level. Weight in a distant band can pull a mark far out, and the centre too.", "Densities of states are of both spins, and are converged to about 5%, except beside narrow peaks and in dips. Those at the Fermi level are averaged over about 0.1 eV, so beside a steep edge they take in its tail.", "The rest of the states lies in shells that aren't named, such as most elements' outer s, or in no orbital, as between the atoms. Most metals' empty p shells aren't projected on, so their neighbours' counts and shares take in part of that weight.", "The d shells of Y and Sc are wide enough to take in part of the neighbours' states, so their weight in the filled states and at the Fermi level can be too high.", "These states are calculated without spin–orbit coupling, which would split Bi 6p."], "structure": {"cell": {"a": 10.621, "b": 6.134, "c": 15.247, "beta": 103.41}, "sites": [["Y", "8f", 0.0515, 0.0821, 0.9082], ["Sc", "8f", 0.1092, 0.4146, 0.0777], ["Sc", "8f", 0.225, 0.4179, 0.4223], ["C", "4c", 0.25, 0.25, 0], ["C", "8f", 0.0867, 0.26, 0.5], ["Bi", "4e", 0, 0.5464, 0.25], ["Bi", "8f", 0.1861, 0.1019, 0.2504]], "relaxed_in": "r²SCAN", "starting_structure": "a calculated one from the Open Quantum Materials Database"}, "values": {"filled_shells": {"Y 4d": {"electrons_per_atom": 2.0, "centre_eV": null, "lower_mark_eV": null, "upper_mark_eV": -0.6}, "Sc 3d": {"electrons_per_atom": 1.7, "centre_eV": null, "lower_mark_eV": null, "upper_mark_eV": -0.7}, "C 2p": {"electrons_per_atom": 3.5, "centre_eV": -2.22, "lower_mark_eV": -3.5, "upper_mark_eV": -1.7}, "Bi 6s": {"electrons_per_atom": 1.7, "centre_eV": -11.4, "lower_mark_eV": -12.9, "upper_mark_eV": -7.9}, "Bi 6p": {"electrons_per_atom": 3.6, "centre_eV": -3.11, "lower_mark_eV": null, "upper_mark_eV": -1.2}}, "states_at_the_fermi_level_per_eV_per_atom": 0.31, "mean_states_per_eV_per_atom_in_ranges_from_the_fermi_level": {"−1.5 to 0 eV": 0.2, "−0.3 to 0 eV": 0.37, "0 to 0.3 eV": 0.32, "0 to 1.5 eV": 0.5}, "shares_at_the_fermi_level_percent": {"Sc 3d": 47, "Y 4d": 28, "Bi 6p": 19, "C 2p": 1, "Bi 6s": 1, "the rest": 4}, "states_at_the_fermi_level_per_eV_per_atom_of_its_element": {"Y 4d": 0.53, "Sc 3d": 0.43, "C 2p": 0.018, "Bi 6s": 0.015, "Bi 6p": 0.23}}, "ground_state": {"method": "r²SCAN", "program": "our DFT code", "energy_above_hull_meV_per_atom": 77, "magnetic_order": "none"}, "notes_on_the_results": {"notes": ["Part of Y 4d lies far down, among the s bands, which pull its lower mark down to −9.3 eV, and can pull its centre too, which comes out at −2.98 eV, so neither is given as a value.", "Part of Sc 3d lies far down, among the s bands, which pull its lower mark down to −7.4 eV, and can pull its centre too, which comes out at −2.40 eV, so neither is given as a value.", "Part of Bi 6p lies far down, among the s bands, which pull its lower mark down to −5.5 eV, so that isn't given as a value.", "Within 1.5 eV of the Fermi level the density of states, per eV and atom and averaged over about 0.1 eV, is highest (0.73) at +0.65 eV. Within 1.5 eV of the Fermi level it is lowest (0.083) at −1.05 eV."]}, "run_times": {"this_property": ["Our DFT code, r²SCAN single point with density of states (24 atoms, 147 k-points, 845-point k-mesh for the density of states): 4.3 min on 16 vCPUs (Intel Xeon)."]}}